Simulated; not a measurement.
{"formula": "Zr(AsO4)F", "space_group": "C2/m", "property": "phonon spectrum", "method": {"name": "harmonic phonons by finite displacements in r²SCAN", "program": "The DFT code for the forces and phonopy 4.13 for the interpolation, with our own scripts for the force constants and sums", "known_error": "In our tests of r²SCAN on insulators without moments, the highest optical frequency at Γ, without any longitudinal shift, was typically 1.3% from the measured one (91 crystals) and the entropy at 298 K 1.2% (62), with nine in ten within about 6 and 4%, but one soft polar mode was 30% too low."}, "notes": ["The force constants are from frozen waves at 6 distinct wavevectors, on a superlattice that is at least 11 Å across.", "The LO–TO splitting is from Born charges and ε∞ found by perturbation theory with r²SCAN.", "The optical frequencies at Γ are without the shift of the longitudinal modes.", "The sums over the modes are given whether or not the crystal survives to each temperature, and leave out anharmonicity and thermal expansion.", "An instability between the calculated wavevectors could be missed, as could a weak one to a uniform strain.", "The Debye temperature is that of a Debye spectrum with the same mean frequency, and can lie far from the usual one, which rests on the sound waves.", "The dispersion's lines are in the reciprocal axes of the conventional cell, and run from Γ up to the wave that doubles the primitive cell. A point with * is interpolated, which is least sure for the lowest branches, and can make a real mode imaginary. At ζ = 0 the longitudinal modes have their shift for that direction.", "Wavevectors q are in the reciprocal axes of the conventional cell.", "The remaining notes are on the crystal's structure and ground state.", "The gap in r²SCAN is typically 20 to 30% too narrow, by our tests."], "values": {"has_imaginary_modes": false, "highest_frequency_cm-1": 1046, "optical_frequencies_at_gamma_cm-1": [89, 107, 120, 124, 146, 177, 186, 187, 190, 196, 220, 227, 242, 282, 298, 300, 305, 312, 323, 324, 328, 330, 372, 405, 409, 409, 424, 433, 495, 504, 510, 735, 805, 842, 876, 894, 923, 955, 956], "highest_longitudinal_frequency_at_gamma_cm-1": 1046, "frequencies_at_zone_boundary_cm-1": {"q = (0, 0, 1/2)": [52, 77, 84, 104, 114, 130, 131, 158, 159, 166, 192, 197, 204, 233, 241, 252, 277, 279, 284, 287, 302, 326, 335, 359, 379, 388, 388, 391, 419, 436, 442, 496, 498, 572, 735, 805, 846, 878, 890, 942, 958, 1023], "q = (1, 0, 0)": [64, 76, 105, 123, 127, 130, 135, 159, 168, 190, 200, 203, 207, 216, 226, 247, 285, 288, 290, 296, 303, 321, 327, 344, 356, 356, 399, 408, 423, 444, 451, 494, 500, 515, 734, 807, 890, 890, 904, 934, 950, 991], "q = (1/2, 1/2, 0)": [84, 93, 100, 129, 137, 142, 150, 153, 162, 174, 185, 206, 228, 239, 246, 264, 264, 272, 278, 293, 304, 323, 326, 337, 365, 374, 391, 408, 424, 433, 467, 499, 502, 516, 802, 840, 868, 879, 891, 925, 948, 998], "q = (1/2, 1/2, 1/2)": [89, 105, 120, 120, 134, 140, 153, 155, 171, 175, 188, 188, 231, 255, 256, 266, 269, 276, 284, 295, 295, 307, 336, 345, 361, 376, 378, 396, 430, 437, 463, 494, 504, 512, 795, 808, 858, 888, 902, 941, 964, 980], "q = (1, 0, 1/2)": [94, 104, 109, 120, 139, 153, 159, 176, 178, 188, 199, 206, 206, 223, 228, 238, 268, 274, 288, 289, 292, 296, 336, 348, 375, 382, 389, 402, 432, 448, 448, 496, 498, 509, 735, 806, 855, 889, 930, 936, 958, 990]}, "dispersion_cm-1": {"(ζ, 0, 0)": {"ζ = 0": [0, 0, 0, 89, 107, 120, 124, 146, 177, 186, 190, 193, 196, 220, 243, 271, 287, 298, 300, 305, 323, 324, 327, 330, 353, 372, 409, 409, 424, 426, 477, 495, 510, 519, 735, 805, 876, 878, 894, 924, 955, 1036], "ζ = 1/2*": [53, 72, 94, 124, 132, 134, 136, 156, 157, 171, 180, 196, 205, 221, 230, 260, 268, 286, 291, 299, 306, 319, 339, 347, 361, 368, 393, 417, 422, 433, 477, 493, 506, 513, 734, 806, 880, 892, 895, 929, 950, 1018], "ζ = 1": [64, 76, 105, 123, 127, 130, 135, 159, 168, 190, 200, 203, 207, 216, 226, 247, 285, 288, 290, 296, 303, 321, 327, 344, 356, 356, 399, 408, 423, 444, 451, 494, 500, 515, 734, 807, 890, 890, 904, 934, 950, 991]}, "(0, ζ, 0)": {"ζ = 0": [0, 0, 0, 90, 107, 120, 124, 146, 177, 186, 187, 190, 196, 227, 243, 281, 282, 298, 301, 305, 312, 323, 328, 330, 364, 405, 409, 409, 412, 424, 433, 495, 504, 510, 805, 842, 876, 885, 894, 923, 955, 956], "ζ = 1/2*": [51, 68, 110, 120, 121, 130, 147, 168, 176, 184, 191, 200, 229, 238, 239, 266, 270, 287, 287, 297, 297, 325, 328, 330, 352, 367, 403, 413, 414, 441, 448, 497, 509, 518, 797, 853, 866, 890, 901, 925, 950, 968], "ζ = 1": [64, 76, 105, 123, 127, 130, 135, 159, 168, 190, 200, 203, 207, 216, 226, 247, 285, 288, 290, 296, 303, 321, 327, 344, 356, 356, 399, 408, 423, 444, 451, 494, 500, 515, 734, 807, 890, 890, 904, 934, 950, 991]}, "(0, 0, ζ)": {"ζ = 0": [0, 0, 0, 89, 107, 120, 124, 146, 177, 186, 190, 196, 220, 221, 242, 243, 286, 298, 300, 305, 313, 323, 324, 330, 366, 372, 407, 409, 409, 424, 451, 495, 510, 576, 735, 805, 848, 876, 894, 938, 955, 1026], "ζ = 1/4*": [33, 48, 86, 94, 107, 120, 131, 136, 167, 181, 193, 202, 218, 226, 228, 254, 272, 288, 293, 305, 306, 323, 335, 344, 372, 372, 399, 402, 420, 424, 448, 496, 503, 575, 735, 805, 847, 877, 892, 940, 956, 1025], "ζ = 1/2": [52, 77, 84, 104, 114, 130, 131, 158, 159, 166, 192, 197, 204, 233, 241, 252, 277, 279, 284, 287, 302, 326, 335, 359, 379, 388, 388, 391, 419, 436, 442, 496, 498, 572, 735, 805, 846, 878, 890, 942, 958, 1023]}}, "density_of_states": {"bin_width_cm-1": 100, "percent_of_modes": [5, 23, 21, 16, 12, 4, 0, 2, 8, 8, 1]}, "mean_frequency_cm-1": 394, "mean_frequency_by_element_cm-1": {"Zr": 227, "As": 347, "O": 470, "F": 306}, "debye_temperature_of_the_mean_frequency_K": 756, "widest_gap_cm-1": 158, "branch_groups": [{"branches": 31, "range_cm-1": [0, 480], "kinetic_energy_percent": {"O": 50, "Zr": 19, "F": 16, "As": 15}}, {"branches": 3, "range_cm-1": [491, 576], "kinetic_energy_percent": {"O": 49, "F": 33, "As": 12}}, {"branches": 8, "range_cm-1": [734, 1046], "kinetic_energy_percent": {"O": 88, "As": 11}}], "zero_point_energy_meV_per_atom": 73.3, "vibrational_free_energy_meV_per_atom": {"50 K": 73, "100 K": 72, "200 K": 63, "298 K": 47, "600 K": -36, "1000 K": -201}, "vibrational_entropy_J_per_K_mol_atoms": {"50 K": 1.0, "100 K": 4.4, "200 K": 12.2, "298 K": 18.9, "600 K": 33.4, "1000 K": 45.3}, "isochoric_heat_capacity_J_per_K_mol_atoms": {"50 K": 2.6, "100 K": 7.8, "200 K": 14.8, "298 K": 18.3, "600 K": 22.6, "1000 K": 24.0}, "isochoric_specific_heat_at_298_K_J_per_g_K": 0.516, "mean_on_site_force_constant_N_per_m": {"Zr": 353, "As": 806, "O": 289, "F": 129}, "rms_displacement_along_one_axis_at_298_K_Å": {"Zr": 0.065, "As": 0.063, "O": 0.096, "F": 0.106}, "rms_displacement_along_one_axis_at_0_K_Å": {"Zr": 0.033, "As": 0.033, "O": 0.06, "F": 0.063}, "rms_displacement_by_axis_at_298_K_Å": {"Zr": {"a": 0.064, "b": 0.062, "c": 0.069}, "As": {"a": 0.061, "b": 0.067, "c": 0.058}, "O": {"a": 0.09, "b": 0.109, "c": 0.085}, "F": {"a": 0.081, "b": 0.144, "c": 0.083}}}, "structure": {"cell": {"a": 8.833, "b": 6.705, "c": 6.443, "beta": 107.53}, "sites": [["Zr", "4i", 0.2155, 0, 0.1188], ["As", "4i", 0.3501, 0, 0.7072], ["O", "4i", 0.231, 0, 0.4547], ["O", "4i", 0.4574, 0, 0.2646], ["O", "8j", 0.1956, 0.3145, 0.1406], ["F", "4i", 0.0247, 0, 0.8334]], "relaxed_in": "r²SCAN", "starting_structure": "a calculated one from the Alexandria database"}, "ground_state": {"method": "r²SCAN", "program": "dft", "energy_above_hull_meV_per_atom": 0, "magnetic_order": "none"}, "notes_on_the_results": {"notes": ["The zone's boundary is listed only where a wave doubles the cell. The softest mode there has 37% of its kinetic energy on O, 31% on Zr and 30% on As, and moves the atoms mostly along b. O moves furthest."]}, "run_times": {"this_property": ["r²SCAN single point, 27 runs (14 atoms, 4×4×4 k-mesh): 11 to 20 s each on 4 vCPUs (AMD EPYC), summing to 7.2 min.", "r²SCAN single point, 81 runs (28 atoms, 32 k-points): 9 to 14 s each on 16 vCPUs (AMD EPYC), summing to 15 min.", "r²SCAN DFPT permittivity and Born charges with their ground state (14 atoms, 48 k-points, further k-points of its own for the field's response): 15 s on 16 vCPUs (AMD EPYC).", "phonopy, phonon spectrum and thermal properties from given force constants (14 atoms): 4 s on 4 vCPUs (AMD EPYC).", "phonopy, phonon density of states from given force constants (14 atoms): 2 s on 4 vCPUs (AMD EPYC).", "phonopy, phonon dispersion from given force constants (14 atoms): 2 s on 4 vCPUs (AMD EPYC).", "Together these used 4.7 vCPU-hours."]}}